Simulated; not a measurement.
{"formula": "Sr2Ag2TeSeF2", "space_group": "P4mm", "property": "Raman spectrum", "method": {"name": "harmonic modes at Γ, from force constants, Born charges and Raman tensors by perturbation theory in r²SCAN, with Placzek's formula for a powder's areas at 532 nm and 300 K, off resonance", "program": "The DFT code, with our own scripts for the modes, their symmetries and their areas", "known_error": "In our tests on 40 insulators, half of 110 measured Raman lines were met within 1.4%, and nine in ten within 7%; the line of largest area was the one that is measured strongest in 8 of 10 crystals (whose spectra we took from memory), and no efficiency was set against a measured one."}, "notes": ["Strongest means of largest area. Widths aren't calculated, and a narrow line may stand taller.", "Only a few kinds of bond are examined in naming a mode's motion, so it may also stretch others.", "Stability away from Γ wasn't calculated.", "The values leave out spin–orbit coupling.", "The remaining notes are on the crystal's structure and ground state.", "r²SCAN puts Cu's and Ag's filled d levels too high, so such a compound's gap is typically 0.6 to 1.1 eV too narrow, and can close.", "With spin–orbit coupling a gap in r²SCAN is usually too narrow, so it needn't be nearer the real one than the gap without."], "caution": "Some of these results are doubtful; see the notes after them.", "values": {"lines_allowed_by_symmetry": 14, "strongest_line_cm-1": 70, "strongest_line_percent_of_area": 34, "strongest_line_efficiency_1e-9_per_cm_per_sr": 410, "total_efficiency_1e-9_per_cm_per_sr": 1200, "lines": [{"frequency_cm-1": 47, "symmetry": "E", "area_percent_of_strongest": null, "kinetic_energy_and_motion": "Ag 63%, Sr 26%"}, {"frequency_cm-1": 66, "symmetry": "E", "area_percent_of_strongest": 58, "kinetic_energy_and_motion": "Ag 47%, Te 25%, Se 18%"}, {"frequency_cm-1": 70, "symmetry": "B1", "area_percent_of_strongest": 100, "kinetic_energy_and_motion": "Ag 100%"}, {"frequency_cm-1": 84, "symmetry": "A1", "area_percent_of_strongest": 3, "kinetic_energy_and_motion": "Sr 60%, Ag 24%"}, {"frequency_cm-1": 96, "symmetry": "E", "area_percent_of_strongest": 4, "kinetic_energy_and_motion": "Te 31%, Sr 28%, Se 24%"}, {"frequency_cm-1": 108, "symmetry": "E", "area_percent_of_strongest": 1, "kinetic_energy_and_motion": "Sr 45%, Ag 31%, Se 22%"}, {"frequency_cm-1": 123, "symmetry": "A1", "area_percent_of_strongest": 9, "kinetic_energy_and_motion": "Te 56%, Ag 32%"}, {"frequency_cm-1": 127, "symmetry": "E", "area_percent_of_strongest": 13, "kinetic_energy_and_motion": "Sr 45%, Se 22%, Te 19%"}, {"frequency_cm-1": 134, "symmetry": "A1", "area_percent_of_strongest": 21, "kinetic_energy_and_motion": "Se 58%, Sr 28%"}, {"frequency_cm-1": 164, "symmetry": "A1", "area_percent_of_strongest": 35, "kinetic_energy_and_motion": "Sr 67%, Se 21%"}, {"frequency_cm-1": 215, "symmetry": "E", "area_percent_of_strongest": "<1", "kinetic_energy_and_motion": "F 84%, Sr 16%; stretches Sr–F"}, {"frequency_cm-1": 222, "symmetry": "B1", "area_percent_of_strongest": 43, "kinetic_energy_and_motion": "F 100%; stretches Sr–F"}, {"frequency_cm-1": 272, "symmetry": "E", "area_percent_of_strongest": 3, "kinetic_energy_and_motion": "F 97%; stretches Sr–F"}, {"frequency_cm-1": 275, "symmetry": "A1", "area_percent_of_strongest": "<1", "kinetic_energy_and_motion": "F 84%; stretches Sr–F"}], "optical_modes_by_where_symmetry_allows_them": {"Raman": "2B1", "Raman and infrared": "5A1 + 7E"}, "mean_electronic_permittivity": 5.4}, "structure": {"cell": {"a": 4.245, "c": 9.521}, "sites": [["Ag", "2c", 0.5, 0, 0], ["Sr", "1a", 0, 0, 0.3356], ["Sr", "1b", 0.5, 0.5, 0.6172], ["Te", "1a", 0, 0, 0.794], ["Se", "1b", 0.5, 0.5, 0.1902], ["F", "2c", 0.5, 0, 0.4791]], "relaxed_in": "r²SCAN", "starting_structure": "a calculated one from the Open Quantum Materials Database"}, "ground_state": {"method": "r²SCAN", "program": "dft", "energy_above_hull_meV_per_atom": 17, "magnetic_order": "none"}, "notes_on_the_results": {"notes": ["Its lines under 50 cm⁻¹ aren't counted among the strongest, in the shares or in the efficiencies. They lie close to the laser's own line, and their areas go nearly as the inverse square of an unsure frequency. As calculated, and in percent of the strongest line above 50 cm⁻¹, the area is under 1 at 47 cm⁻¹.", "In the vibration at 70 cm⁻¹, with the largest move of an atom taken as 0.1 Å, the first-order changes of length include −0.06 to +0.06 Å for Ag–Se (2.79 Å long) and −0.07 to +0.07 Å for Ag–Te (2.89 Å long).", "With a least direct gap of only 1.51 eV in r²SCAN, the Raman strengths are rough, and in our test a gap of 1.2 eV gave ZnO the wrong strongest line. They grow fast as a gap narrows, so any error in the gap shows in them, and a laser of 2.33 eV that is near the real gap, or above it, gives other strengths, by resonance.", "Polar modes are given at their transverse frequencies, with only the Raman area that is scattered within about 15 cm⁻¹ of those. Their longitudinal and oblique waves scatter at other frequencies, up to 352 cm⁻¹, and are left out of the lines, the total and the shares."]}, "run_times": {"this_property": ["r²SCAN DFPT Γ-point phonons, permittivity and Born charges with their ground state (8 atoms, 100 k-points, further k-points of its own for the field's response): 48 s on 16 vCPUs (Intel Xeon).", "r²SCAN DFPT Raman tensors and χ⁽²⁾ with their ground state (8 atoms, 108 k-points, 324-point k-mesh for the density and further k-points of its own for the field's response): 4.5 min on 16 vCPUs (Intel Xeon).", "Together these used 85 vCPU-minutes."]}}